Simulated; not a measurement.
{"formula": "Cu12Ge3Si", "space_group": "P4/mmm", "property": "plasma frequency and Fermi velocity", "method": {"name": "r²SCAN", "program": "The DFT code and BoltzTraP2 26.3.1", "known_error": "In our tests on 28 metals, its plasma frequencies missed the measured ones by 13% in the median and were mostly too high, most of all in the magnets Fe and FeSn, at 1.7 and 2.6 times the measured."}, "notes": ["BoltzTraP2 interpolated the bands from 4732 irreducible k-points. The sums over the Fermi surface are at 300 K, without spin–orbit coupling. The plasma frequency is Drude's, unscreened. All electrons are taken to have one mean free path λ, which isn't calculated. Correlations that make electrons heavier are left out."], "values": {"plasma_frequency_eV": 7.84, "rms_fermi_velocity_1e5_m_per_s": 9.79, "resistivity_times_mean_free_path_1e-16_ohm_m2": 8.11, "lowest_plasma_frequency_eV": 7.75, "highest_plasma_frequency_eV": 7.89, "resistivity_times_mean_free_path_along_best_axis_1e-16_ohm_m2": 7.94, "resistivity_times_mean_free_path_along_worst_axis_1e-16_ohm_m2": 8.47}, "structure": {"cell": {"a": 3.652, "c": 14.635}, "sites": [["Cu", "1a", 0, 0, 0], ["Cu", "1b", 0, 0, 0.5], ["Cu", "2g", 0, 0, 0.2532], ["Cu", "4i", 0, 0.5, 0.1263], ["Cu", "4i", 0, 0.5, 0.3803], ["Ge", "1c", 0.5, 0.5, 0], ["Ge", "2h", 0.5, 0.5, 0.2525], ["Si", "1d", 0.5, 0.5, 0.5]], "relaxed_in": "r²SCAN", "starting_structure": "a calculated one from the Alexandria database"}, "ground_state": {"method": "r²SCAN", "program": "dft", "energy_above_hull_meV_per_atom": 41, "magnetic_order": "none"}, "notes_on_the_results": {"notes": ["The plasma frequency is 7.89 eV in the ab plane and 7.75 along c, with a root mean square of 7.84. On their own k-mesh, these sums have 0.30 states per eV and atom at the Fermi level.", "The resistivity times λ is 7.94 × 10⁻¹⁶ Ω m² in the ab plane and 8.47 along c, with a harmonic mean of 8.11."]}, "run_times": {"this_property": ["r²SCAN single point with band energies, 21 runs (16 atoms, 256 k-points): from 11 s (bands at 56 k-points) to 54 s (bands at 592 k-points) on 16 vCPUs, summing to 11 min.", "BoltzTraP2, band interpolation and Boltzmann transport, 5 runs (16 atoms, 9 bands): from 12 s (56 irreducible k-points) to 30 s (1,710 irreducible k-points) on 4 vCPUs (AMD EPYC), summing to 91 s.", "BoltzTraP2, band interpolation and Boltzmann transport (16 atoms, 9 bands, 4,732 irreducible k-points): 2.1 min on 32 vCPUs (AMD EPYC).", "Together these used 4.2 vCPU-hours."]}}